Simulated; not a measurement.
{"formula": "TlMnF6", "space_group": "P-1", "property": "effective masses", "method": {"name": "r²SCAN+U without spin–orbit coupling or phonons, as the bare bands' conductivity masses, averaged over each edge's carriers at 300 K", "program": "The DFT code and BoltzTraP2 26.3.1"}, "notes": ["A carrier's mass is the harmonic mean over directions.", "The distance to the next band is the least at one k-point, among the states within 0.1 eV of the edge.", "The moments are held in their order, which a real crystal may have lost at 300 K. Another order, even of nearly the same energy, can halve or double a heavy mass.", "Values are capped at 50 mₑ. A heavier mass is only rough, and the interpolation's noise can make it far too light.", "These masses can depend strongly on the U, and with the same U two codes differed by a quarter in one of our tests. Real carriers in such a crystal may hop as small polarons, which are left out.", "The remaining notes are on the crystal's structure and ground state.", "In our tests on five chlorides and bromides, the gap in r²SCAN with a U was up to 1.5 eV too narrow. We have tested no fluoride, whose gap may be several eV too narrow.", "r²SCAN+U can choose the wrong magnetic order, or give one to a crystal that really has none."], "caution": "Some of these results are doubtful; see the notes after them.", "values": {"electron_mass_mₑ": 2.1, "electron_masses_by_direction_mₑ": {"at 8° from [10−1]": 1.4, "at 7° from b": 1.9, "at 13° from [1−11]": 4.6}, "electron_density_of_states_mass_mₑ": 2.1, "effective_density_of_conduction_states_at_300_K_per_cm3": 7.7e+19, "distance_to_the_next_conduction_band_of_its_spin_eV": 1.02, "hole_mass_mₑ": 29, "hole_masses_by_direction_mₑ": {"at 2° from [10−1]": 17, "at 7° from [1−11]": 35, "at 4° from b": "over 50"}, "hole_density_of_states_mass_mₑ": 14, "effective_density_of_valence_states_at_300_K_per_cm3": 1.3e+21, "distance_to_the_next_valence_band_of_its_spin_eV": 1.31}, "structure": {"cell": {"a": 5.066, "b": 5.15, "c": 5.579, "alpha": 65.61, "beta": 63.41, "gamma": 62.55}, "sites": [["Tl", "1a", 0, 0, 0], ["Mn", "1h", 0.5, 0.5, 0.5], ["F", "2i", 0.1334, 0.4138, 0.7327], ["F", "2i", 0.2565, 0.8905, 0.2524], ["F", "2i", 0.4257, 0.7273, 0.7242]], "relaxed_in": "r²SCAN+U (U = 1.7 eV on Mn)", "starting_structure": "a calculated one from the Alexandria database"}, "ground_state": {"method": "r²SCAN+U", "program": "dft", "energy_above_hull_meV_per_atom": 24, "magnetic_order": "antiferromagnetic"}, "notes_on_the_results": {"notes": ["Holes: 16.7 mₑ at 2° from [10−1], 35.3 at 7° from [1−11] and 69 at 4° from b, with a harmonic mean of 29.2. Their density-of-states mass, with all bands and valleys, is 13.8 mₑ. At the edge's own wavevector, the next band of its spin lies 1.45 eV lower. Among the states within 0.1 eV of the edge, that vertical distance falls to about 1.31 eV.", "HSE06 puts a band edge in another valley, so the masses may differ from these.", "The gap of these bands, 1.66 eV, is well under HSE06's, 3.25, but HSE06 can overstate the gaps of such compounds, so either may be the nearer.", "The magnetic cell is twice as large as the crystal's primitive cell. That folds the bands, so the next band can be the same one, brought from another wavevector."], "on_the_method": {"known_error": "We have no test on magnets or on bands as narrow as its holes', whose masses depend strongly on the functional and the U, and whose real carriers often hop as small polarons."}}, "run_times": {"this_property": ["r²SCAN+U single point with band energies, 5 runs (16 atoms, 196 k-points, spin-polarised): from 34 s (bands at 196 k-points) to 2.0 min (bands at 320 k-points) on 16 vCPUs (Intel Xeon), summing to 5.5 min.", "BoltzTraP2, band interpolation and Boltzmann transport (16 atoms, 4 bands, 572 irreducible k-points): 7 s on 4 vCPUs (AMD EPYC).", "Together these used 88 vCPU-minutes."]}}